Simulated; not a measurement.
{"formula": "ZnIn2Te3Se", "space_group": "P1", "property": "surface energy and band edges", "of": {"face": "(1 0 0)", "terminations": ["Te, with Zn at 0.77 Å beneath it as cut", "Te, with In at 0.87 Å and Te at 1.35 Å beneath it as cut"]}, "method": {"name": "r²SCAN+rVV10 on a slab", "program": "dft"}, "notes": ["The cut breaks 2.4 In–Te (2.80 Å) and 2.4 Zn–Te (2.66 Å) bonds per nm², for the two new faces together.", "The slab's two sides differ, so its energy and stress are their means, and any pair of numbers is in the order of the terminations.", "The slab is bare and stoichiometric. A learned potential (PET-OMat) chose its cut.", "The values leave out spin–orbit coupling.", "The remaining notes are on the crystal's structure and ground state.", "The gap in r²SCAN+rVV10 is typically 20 to 30% too narrow, by our tests.", "With spin–orbit coupling a gap in r²SCAN+rVV10 is usually too narrow, so it needn't be nearer the real one than the gap without."], "caution": "Some of these results are doubtful; see the notes after them.", "structure": {"cell": {"a": 6.047, "b": 6.06, "c": 7.409, "alpha": 65.96, "beta": 65.98, "gamma": 89.43}, "sites": [["Zn", "1a", 0, 0, 0], ["In", "1a", 0.2355, 0.7572, 0.4841], ["In", "1a", 0.4818, 0.5195, 0.9975], ["Te", "1a", 0.393, 0.3567, 0.7263], ["Te", "1a", 0.6425, 0.1416, 0.2621], ["Te", "1a", 0.8585, 0.9348, 0.7283], ["Se", "1a", 0.0877, 0.6283, 0.247]], "relaxed_in": "r²SCAN+rVV10", "starting_structure": "a calculated one from the Open Quantum Materials Database", "slab": {"atoms": 28, "thickness_A": 21.7, "surface_cell": {"a": 6.06, "b": 7.41, "gamma": 66.0}}}, "values": {"mean_surface_energy_J_per_m2": null, "ionisation_energy_eV": null, "electron_affinity_eV": null}, "ground_state": {"method": "r²SCAN+rVV10", "program": "dft", "energy_above_hull_meV_per_atom": 9, "magnetic_order": "none"}, "notes_on_the_results": {"notes": ["As cut, the slab has an electric field inside, from a polar cut or from charge that passes between its sides, and it wasn't relaxed. Another termination of this face needn't have one. Such a field tilts a slab's levels, and makes its energy depend on its thickness. So its figures are unreliable, and none is given as a value."], "on_the_method": {"known_error": "None applies, since it gives no value."}}, "run_times": {"this_property": ["The learned potential PET-OMat, first guess at the structure, which DFT may not use (7 atoms): 9 s on 4 vCPUs (AMD EPYC).", "The learned potential PET-OMat, screening and relaxations of candidate slabs, 6 runs (at most 128 atoms): from 36 s (1 face) to 3.4 min (13 faces) on 16 vCPUs, summing to 7.4 min.", "r²SCAN+rVV10 single point, 31 runs: from 16 s (14 atoms, 32 k-points) to 6.9 min (56 atoms, 45 k-points, cell with vacuum) on 16 vCPUs, summing to 47 min.", "r²SCAN+rVV10 single point, 6 runs (7 atoms): from 10 s to 24 s (both of those: 60 k-points) on 4 vCPUs (Intel Xeon), summing to 98 s.", "r²SCAN+rVV10 relaxation in a fixed cell, 2 runs (6 k-points, cell with vacuum): 2.0 min (42 atoms, 7 steps) and 2.5 min (56 atoms, 8 steps) on 16 vCPUs (Intel Xeon).", "r²SCAN+rVV10 single point with band energies (56 atoms, 8 k-points, bands at 17 k-points, cell with vacuum): 3.3 min on 16 vCPUs (Intel Xeon).", "r²SCAN+rVV10 single point with band energies, 2 runs (7 atoms, bands at 1 k-point): 8 s (36 k-points) and 22 s (100 k-points) on 4 vCPUs (Intel Xeon).", "HSE06 single point with band energies (7 atoms, 100 k-points, bands at 3 k-points): 33 s on 32 vCPUs (AMD EPYC).", "HSE06 single point (42 atoms, 2 k-points, cell with vacuum): 71 s on 16 vCPUs (Intel Xeon).", "Together these used 17 vCPU-hours.", "These runs were for 10 cuts of its faces together."]}}